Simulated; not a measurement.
{"formula": "KTlBeF6", "space_group": "P2_1/m", "property": "spin–orbit splittings at the band edges", "method": {"name": "r²SCAN with spin–orbit coupling", "program": "dft", "known_error": "In our tests on 11 semiconductors with no atom heavier than tellurium, r²SCAN's split-off energies were typically 5% under the measured ones (in Carrier and Wei, arXiv:cond-mat/0403409), while its gaps are usually too narrow, and its spin splittings have had only one test against measurement (Sakano et al., arXiv:1205.3005)."}, "notes": ["The bands, and so the gap, were made self-consistent with spin–orbit coupling, with no atom moved.", "The crystal has an inversion, which with time reversal keeps every level twofold, so no band's spins are split.", "Coordinates of k are in the reciprocal axes of the conventional cell.", "The remaining notes are on the crystal's structure and ground state.", "The gap of a halide in r²SCAN is typically 25 to 35% too narrow, by our tests."], "structure": {"cell": {"a": 6.363, "b": 5.773, "c": 6.782, "beta": 112.68}, "sites": [["K", "2e", 0.064, 0.25, 0.2096], ["Tl", "2e", 0.3883, 0.25, 0.8231], ["Be", "2e", 0.7612, 0.25, 0.5352], ["F", "2e", 0.5353, 0.25, 0.5657], ["F", "2e", 0.9712, 0.25, 0.7485], ["F", "4f", 0.222, 0.5345, 0.5978], ["F", "4f", 0.3192, 0.0008, 0.0431]], "relaxed_in": "r²SCAN", "starting_structure": "a guess, made by putting other elements into another crystal's structure, and relaxing or resizing it with learned potentials"}, "values": {"r²SCAN_gap_without_the_coupling_eV": 3.94, "r²SCAN_gap_with_the_coupling_eV": 3.95, "valence_top_at": "near k = (0.47, 0, 0.06)", "conduction_bottom_at": "Γ", "valence_spin_splitting_meV": 0, "valence_spin_splitting_coefficient_α_eV_Å": 0, "conduction_spin_splitting_meV": 0, "conduction_spin_splitting_coefficient_α_eV_Å": 0}, "ground_state": {"method": "r²SCAN", "program": "dft", "energy_above_hull_meV_per_atom": 0, "magnetic_order": "none"}, "notes_on_the_results": {"notes": ["Without the coupling, neither edge is a threefold level that lies clear of the other bands, so no split-off energy is given."]}, "run_times": {"this_property": ["r²SCAN+SOC single point with band energies (18 atoms, 40 k-points, with a search for the band edges over many further k-points): 12 s on 16 vCPUs (Intel Xeon)."]}}